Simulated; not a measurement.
{"formula": "SrCa(CO3)2", "space_group": "Pmc2_1", "property": "point defect", "of": {"defect": "La on Ca's site"}, "method": {"name": "r²SCAN supercell at one k-point, searched from several starting structures in PBEsol, corrected for its size, and set against HSE06's band edges", "program": "VASP 6.6.1, with our DFT code for the band edges and the permittivity, and pydefect 0.10.1 for the correction", "known_error": "Twenty donors' levels were 0.15 eV from measured ones on average, but the seven deeper than 0.1 eV were 0.4 off and the worst 1.4; formation energies were 0.5 eV off for Schottky and Frenkel pairs, nearly all in halides, and a like calculation of neutral oxygen vacancies was 0.8 eV off."}, "notes": ["Charges from +1 to −1 were calculated, in a supercell of 80 atoms whose images lie 10.5 Å apart. There, at one mean-value k-point, away from Γ, VASP relaxed eleven defect structures with PBEsol, and then, with r²SCAN, the best at each charge that the defect held. A relaxation stops, often at its first step in the second functional, once it is predicted to gain under 4 meV more in the first or 8 meV in the second, and that gain is counted. One that runs out of steps may have up to 50 meV left. The size correction (after Kumagai and Oba) uses a static permittivity of 6.3 to 9.4 by axis.", "Where La has a partly filled d or f shell, its levels are less sure, since r²SCAN misplaces such a shell.", "This La has its usual valence at a charge of +1, so at −1 the last electrons may be trapped on the host's atoms beside it. Only the nearest neighbours are listed, so longer bonds may be left out. HSE06 often makes so wide a gap too narrow, by a few tenths of an eV or, in the widest, by over 2 eV, so levels may lie further from one edge or both than is given, and one just inside the true gap may be missed. The edges' error also passes into the formation energies of charged states, and of those with a shallow or localised carrier.", "The remaining notes are on the crystal's structure and ground state.", "The gap in r²SCAN is typically 20 to 30% too narrow, by our tests."], "structure": {"cell": {"a": 5.246, "b": 6.393, "c": 7.343}, "sites": [["Sr", "2a", 0, 0.1115, 0], ["Ca", "2b", 0.5, 0.4823, 0.2947], ["C", "2a", 0, 0.4139, 0.5835], ["C", "2b", 0.5, 0.0383, 0.3222], ["O", "2a", 0, 0.2436, 0.6702], ["O", "2b", 0.5, 0.1504, 0.881], ["O", "4c", 0.211, 0.4923, 0.041], ["O", "4c", 0.2884, 0.1372, 0.2967]], "relaxed_in": "r²SCAN", "starting_structure": "a calculated one from the Materials Project"}, "values": {"host_band_gap_eV": 6.79, "stable_charges": [1, -1], "further_charges_may_be_stable": true, "transition_levels": [{"charges": "+1/-1", "above_valence_band_eV": 5.06, "below_conduction_band_eV": 1.73}], "formation_energy_with_fermi_level_at_valence_band_top_eV": {"+1": -2.72, "0": 2.35, "-1": 7.39}, "formation_energy_with_fermi_level_in_mid_gap_eV": 0.67, "growth_for_these_energies": {"favours_the_defect": "most", "chemical_potentials_from_elements_at_0_K_eV": {"La": -5.97, "Ca": -4.7}, "in_equilibrium_with": ["elemental C", "solid CaCO₃ from the Materials Project", "solid La₂(CO₃)₃ from our own calculations", "solid La₂O₂(CO₃) from the Materials Project"]}, "capture_of_a_carrier": {"charge_before": -1, "captures": "hole", "zero_phonon_line_eV": 5.04, "relaxation_energy_eV": 1.71, "mean_phonon_energy_meV": 100, "huang_rhys_factor": 17.0, "classical_barrier_to_nonradiative_capture_eV": 1.63, "emission_peak_if_radiative_eV": 3.33, "emission_width_at_300_K_eV": 1.0}}, "ground_state": {"method": "r²SCAN", "program": "our DFT code", "energy_above_hull_meV_per_atom": 3, "magnetic_order": "none"}, "notes_on_the_results": {"notes": ["Aligned by the mean electrostatic potential, HSE06's valence-band top lies 0.88 eV below r²SCAN's, and its conduction-band bottom 0.43 eV above r²SCAN's, whose gap is 5.48 eV with the supercell's settings. Unless it is said below, a deep level stays put while those edges move, so its depth changes by that edge's shift.", "The level (+1/−1) takes more than one electron at once, but there the charge 0 lies 0.01 eV higher, so near that a negative U isn't shown.", "At a charge of +1, it has 9 O at 2.45 to 2.73 Å and 3 C at 2.96 to 2.99 Å, where Ca had 7 O at 2.37 to 2.47 Å and 3 C at 2.85 to 3.12 Å. At a charge of −1, it has 8 O at 2.39 to 2.77 Å and 1 C at 2.44 Å, where Ca had 7 O at 2.37 to 2.47 Å and 1 C at 2.85 Å (of which 1 C is now 3.07 Å away), and lies 0.4 Å off the site.", "These energies put the crystal 3 meV per atom above its competing phases of other formulas, which is within the functional's error, so it is taken as level with them, which narrows the chemical potentials' range or fixes them.", "At a charge of −1 the defect can capture a hole from the valence-band top, which frees 5.04 eV. The atoms then move, by 2.5 amu^½ Å in mass-weighted distance, and give 1.71 eV to phonons, so the emission peaks at 3.33 eV. Of that relaxation, 0.45 eV is the correction for the cell's size, mostly for the ions' polarisation beyond it. The motion and its forces are only those within the cell. By the forces that set off that motion, the phonons' mean energy is 100 meV, and so the Huang–Rhys factor is 17. That makes the band 0.98 eV wide at half its height in the cold, and 1.00 eV at 300 K. The two states' parabolas cross 1.6 eV up, which is the classical barrier to capture without light. Any error in HSE06's gap passes into these energies. This capture is at the level (0/−1), 5.04 eV above the valence-band top and 1.74 eV below the conduction-band bottom. That isn't among the levels above, since the state at a charge of 0 misses being stable by 0.01 eV where it comes nearest. In that state, with one unpaired electron and 58% of the atoms' spin on one C and one La, it has 8 O at 2.43 to 2.68 Å and 2 C at 2.62 to 3.02 Å, where Ca had 7 O at 2.37 to 2.47 Å and 1 C at 2.85 Å, and lies 0.3 Å off the site. Stiff modes rule the phonons' mean energy, so the Huang–Rhys factor is a lower bound. The hole is taken from its band's edge, though by this method it first traps itself in this crystal, by 0.97 eV, which would lower the zero-phonon line by as much. In our tests in GaN, this method's emission peaks were 0.15 to 0.9 eV too low.", "O₂ is taken as no richer than at 1000 K and 1 bar, and all else is at 0 K. With the Fermi level less than 2.72 eV above the valence-band top its energy is below zero, so it would form until it had pushed the Fermi level back."]}, "run_times": {"this_property": ["Our DFT code, r²SCAN single point (20 atoms, 54 k-points): 20 s on 4 vCPUs (AMD EPYC).", "Our DFT code, HSE06 single point with band energies (20 atoms, 24 k-points, bands at 2 k-points): 55 s on 16 vCPUs (AMD EPYC).", "Our DFT code, r²SCAN single point with band energies (20 atoms, 72 k-points, bands at 4 k-points): 20 s on 4 vCPUs (AMD EPYC).", "Our DFT code, r²SCAN DFPT Γ-point phonons, permittivity and Born charges with their ground state (20 atoms, 54 k-points, further k-points of its own for the field's response): 51 s on 16 vCPUs (AMD EPYC).", "pydefect, finite-size charge corrections, 11 runs: 2 to 6 s each on 4 vCPUs, summing to 31 s.", "Its runs, timed or not, include those on the perfect crystal, and any on an element, but not those behind its hull of competing phases."]}}